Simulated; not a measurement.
{"formula": "PtS2", "space_group": "P-3m1", "property": "the optical frequencies, with the atoms that move in each", "method": {"name": "lattice dynamics at Γ, starting from the crystal as relaxed in HSE06", "program": "our DFT code", "run_in": "HSE06", "as_run": ["Our DFT code calculated the vibrations at Γ by perturbation theory in HSE06, for the relaxed crystal."], "in_general": "The harmonic frequencies at the zone centre of the primitive cell are calculated in the ground state's own method and magnetic order, for a metal or an insulator. They leave out the longitudinal shift, anharmonicity and the rest of the zone, so they can't show that a crystal is stable. Against 15 or more crystals' measurements, r²SCAN's and HSE06's highest frequency was typically 2 or 3% off, more if soft. Our DFT code gives the force constants, or VASP the forces on displaced atoms, from which our own scripts take them. The scripts impose the crystal's symmetry and the acoustic sum rule, and find the modes."}, "notes": ["Our DFT code calculated the vibrations at Γ by perturbation theory in HSE06, for the relaxed crystal."], "caution": "Some of these results are doubtful; see the notes after them.", "structure": {"cell": {"a": 3.527, "c": 6.468}, "sites": [["Pt", "1a", 0, 0, 0], ["S", "2d", "1/3", "2/3", 0.1893]], "relaxed_in": "HSE06", "starting_structure": "a measured one from the Crystallography Open Database"}, "values": {"lowest_optical_vibration_at_Γ_in_cm⁻¹": 321, "highest_vibration_at_Γ_without_the_longitudinal_shift_in_cm⁻¹": 347}, "notes_on_the_results": {"notes": ["Optical vibrations at Γ in cm⁻¹, each with the element that has the largest share of its kinetic energy: 321 (×2, 100% S), 334 (×2, 75% S), 347 (100% S), 347 (75% S). In a polar crystal these are the transverse frequencies.", "Each element's frequency in cm⁻¹, if one of its atoms moved in every primitive cell, all in step, with the other atoms held, as a root mean square over sites and directions: Pt 168 and S 312. That leaves out the forces between an atom and its own copies, the nearest 3.5 Å away, so an atom that moved alone could be far faster. The root mean square of all the frequencies at Γ, with the three acoustic ones as zero, is 273 cm⁻¹."], "on_the_method": {"caveats": ["Its layers, chains or molecules are all but unbound in this functional, so its volume probably depends on where the relaxation stopped."]}}, "run_times": {"this_calculation": ["Our DFT code, HSE06 DFPT Γ-point phonons with their ground state (3 atoms, 243 k-points): 79 s on 16 vCPUs (Intel Xeon)."]}}